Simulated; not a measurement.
{"formula": "Mn3CAs", "space_group": "Cmcm", "property": "electric field gradients and quadrupole couplings", "method": {"name": "r²SCAN", "program": "dft", "known_error": "In our tests on 74 crystals, none a known magnet or with a U, 83 quadrupole couplings lay typically 10% from the measured ones, but small ones can be far off, and in four salts with nearly degenerate d orbitals Fe's Mössbauer splittings were mostly 1.6 to 3 times too large."}, "notes": ["The gradients are for atoms at rest. Vzz is the tensor's principal value of largest size. A coupling is the size of eQVzz/h, for the isotope's tabulated quadrupole moment Q (Stone, IAEA, INDC(NDS)-0833, 2021). A site's number counts its element's sites in the structure's order.", "The gradients are those of the magnetic state, whose order, uneven filling of the orbitals or slight distortion can give a site a gradient or an asymmetry that the structure's symmetry forbids. Where it makes a site's atoms differ, the largest is given. An NQR line leaves out the hyperfine field of that order, which would split it.", "The remaining notes are on the crystal's structure and ground state.", "r²SCAN can give a metal moments that are too large, or that the real one lacks, and can choose the wrong order."], "caution": "Some of these results are doubtful; see the notes after them.", "values": {"sites": {"Mn1": {"Vzz_1e21_V_per_m2": -8.78, "asymmetry": 0.19, "isotope": "55Mn", "quadrupole_coupling_size_MHz": 70.1, "highest_NQR_line_MHz": 20.9}, "Mn2": {"Vzz_1e21_V_per_m2": -1.15, "asymmetry": 0.53, "isotope": "55Mn", "quadrupole_coupling_size_MHz": 9.19, "highest_NQR_line_MHz": 2.63}, "C": {"Vzz_1e21_V_per_m2": -1.16, "asymmetry": 0.78}, "As": {"Vzz_1e21_V_per_m2": -2.28, "asymmetry": 0.48, "Vzz_axis": "along c", "isotope": "75As", "quadrupole_coupling_size_MHz": 17.1, "highest_NQR_line_MHz": 8.89}}}, "structure": {"cell": {"a": 3.133, "b": 10.38, "c": 7.592}, "sites": [["Mn", "4c", 0, 0.0488, 0.25], ["Mn", "8f", 0, 0.375, 0.0494], ["C", "4a", 0, 0, 0], ["As", "4c", 0, 0.7472, 0.25]], "relaxed_in": "r²SCAN", "starting_structure": "a calculated one from the Open Quantum Materials Database"}, "ground_state": {"method": "r²SCAN", "program": "dft", "energy_above_hull_meV_per_atom": 61, "magnetic_order": "antiferromagnetic"}, "notes_on_the_results": {"notes": ["By Löwdin's projections, As's p orbital along the axis of Vzz holds 1.40 electrons, and the two across it 1.31 each on average. These counts move charge from anions to cations, so they compare only between sites with like neighbours, and to about 0.03 electron. In our tests an imbalance of under 0.2 electron followed the gradient poorly.", "At Mn1, Mn2 and C, a coarser mesh of k-points may change the gradient by up to a quarter, or by 0.04 × 10²¹ V/m² where it is small."]}, "run_times": {"this_property": ["r²SCAN single point with electric field gradients, 2 runs (10 atoms, spin-polarised): 1.7 min (1,600 k-points) and 3.1 min (3,456 k-points) on 16 vCPUs (AMD EPYC).", "r²SCAN single point (10 atoms, 800 k-points, spin-polarised): 42 s on 16 vCPUs (AMD EPYC).", "Together these used 88 vCPU-minutes."]}}